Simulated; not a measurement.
{"formula": "Cu4Au3Ga2", "space_group": "C2/m", "property": "optical response and colour of a metal", "method": {"name": "r²SCAN", "program": "dft", "known_error": "In our tests on 21 metals, its reflectance near 633 nm missed the measured one by 4 percentage points in the median, but by 19 to 28 in copper, TiN and AuAl₂, and in an earlier test by 38 in VN."}, "notes": ["The spectrum is that of independent particles, without local fields or spin–orbit coupling. The free electrons' damping isn't calculated, but taken as 0.1 eV. The transitions between bands are smeared by 0.1 eV, and their lifetimes, which would smooth peaks and dips, are left out.", "A reflectance is a flat surface's at normal incidence, and the colour is that of its mirror reflection in daylight. They and ε are means over polarisations. The film is free-standing and has that mean ε, and the sunlight is AM1.5G. The sphere is far smaller than the wavelength, and a value for a range is a mean over photon energy.", "r²SCAN puts the filled d bands of Cu and Au too high, so any transitions from them begin too low, in a true metal by some tenths of an eV.", "The lowest plasmon is taken as the first energy at which ε₁ rises through zero with an ε₂ under 2, or under 5 if that zero is sharp. The strongest peak of energy loss can lie far higher. Over 8 eV ε₁ often grazes zero, so the plasmon can be many eV wide, and another zero could have counted. Its energy hasn't been tested against measurement."], "structure": {"cell": {"a": 8.723, "b": 4.382, "c": 6.945, "beta": 103.65}, "sites": [["Cu", "4i", 0.1148, 0, 0.6588], ["Cu", "4i", 0.3203, 0, 0.9925], ["Au", "2a", 0, 0, 0], ["Au", "4i", 0.4347, 0, 0.6694], ["Ga", "4i", 0.2354, 0, 0.3122]], "relaxed_in": "r²SCAN", "starting_structure": "a calculated one from the Alexandria database"}, "values": {"unscreened_plasma_energy_of_free_electrons_eV": 7.19, "least_unscreened_plasma_energy_over_polarisations_eV": 6.74, "polarisation_of_plasmon_and_onset": "in the direction in which the crystal conducts best", "lowest_plasmon_eV": 12.67, "interband_onset_eV": null, "reflectance_percent": {"450 nm": 54, "550 nm": 63, "633 nm": 74, "650 nm": 75}, "permittivity_at_633_nm": {"ε1": -14, "ε2": 11}, "interband_ε2": {"0.5 eV": 87, "0.75 eV": 52, "1 eV": 30, "1.25 eV": 20, "1.5 eV": 15, "2 eV": 9.7, "3 eV": 9.6, "5 eV": 5.6}, "plasmonic_quality_−ε1/ε2_at_633_nm": 1.3, "colour_CIELAB": {"L*": 84, "a*": 4, "b*": 10, "C*": 11}, "sunlight_absorbed_by_an_opaque_piece_percent": 25, "daylight_through_a_10_nm_film_percent": 36, "width_of_hyperbolic_range_eV": 0.0, "absorption_of_a_small_sphere_in_water_um2_per_um3": {"400 to 700 nm": 22, "700 to 1350 nm": 2.6}, "mean_interband_ε2_from_800_to_2500_nm": 36}, "ground_state": {"method": "r²SCAN", "program": "dft", "energy_above_hull_meV_per_atom": 55, "magnetic_order": "none"}, "notes_on_the_results": {"notes": ["The free electrons' plasma energy is 7.19 eV (7.7 along b, 7.1 at 45° from a and 6.7 at 32° from c). The plasmon is given for light polarised in the direction in which the crystal conducts best. With the transitions between bands, the lowest plasmon lies at 12.67 eV, where that polarisation's ε₁ rises through zero and ε₂, with the free electrons' part, is 1.7.", "For light polarised in the direction in which the crystal conducts best, the ε₂ of the transitions between bands is already over 1 at 0.3 eV, the lowest energy that is looked at, so no onset is given. A clear window, in which it stays under 1 just above the plasmon, is looked for only where the plasmon lies under 5 eV.", "At 633 nm, depending on the polarisation, the reflectance runs from 70 to 79%, a contrast of 9 points.", "The absorption of a small sphere of it in water has no strong, clear peak between 0.5 and 5 eV, but rises to 83 μm² per μm³ by 5 eV. The sphere's plasmon needs ε₁ near −3.5 and a small ε₂."]}, "run_times": {"this_property": ["r²SCAN single point with independent-particle optics (9 atoms, 480 k-points, 240-point k-mesh for the optics, 123 bands, k·p interpolation between the k-points): 4.3 min on 4 vCPUs (Intel Xeon)."]}}